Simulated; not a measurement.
{"material": "amorphous Ta₆₄Ba₃₆ oxide", "nominal_atomic_percent": {"Ba": 12.16, "O": 66.22, "Ta": 21.62}, "how_its_cells_were_made": "The learned potential PET-MAD-S 1.6 cooled 6 melts of about 102 atoms (starting temperature 4300 to 4500 K) at 94 to 99 K/ps, with its pressure corrected to DFT's, to 45% of their starting temperature, and then to 300 K in a few ps. VASP, in r²SCAN+rVV10 without spin, then relaxed each glass's atoms and volume at 0 K. Springs kept the hot anions from pairing. So fast a quench leaves more disorder than a real glass has, and the composition may really crystallise or unmix.", "cell": "Number 5 of 6. One cell's values scatter about the glass's.", "atoms_in_the_cell": {"Ba": 13, "O": 68, "Ta": 22}, "structure": {"method": "A learned potential's quench, last relaxed in r²SCAN+rVV10 by our DFT code.", "cubic_cell_side_angstrom": 11.614, "positions_angstrom": {"Ba": [[0.37, 7.69, 7.37], [3.96, 0.19, 11.53], [7.85, 0.77, 10.9], [3.74, 7.57, 1.78], [9.07, 10.81, 4.23], [6.14, 0.18, 6.26], [3.6, 10.87, 3.98], [8.47, 5.92, 8.36], [0.23, 6.08, 0.44], [2.66, 3.02, 3.08], [3.99, 6.6, 9.24], [7.32, 5.88, 0.89], [0.36, 0.92, 9.66]], "O": [[4.64, 6.59, 5.44], [8.95, 2.67, 0.7], [7.33, 1.9, 8.24], [1.04, 0.47, 7.31], [9.51, 5.09, 10.71], [7.14, 6.22, 5.52], [7.32, 10.5, 8.45], [0.91, 4.65, 5.18], [8.42, 10.03, 1.07], [9.84, 0.11, 7.78], [1.33, 9.87, 8.97], [2.3, 8.13, 11.25], [2.28, 1.54, 5.35], [1.41, 10.98, 11.54], [11.15, 8.05, 10.19], [10.98, 2.28, 6.37], [11.05, 10.15, 2.96], [5.09, 9.41, 5.6], [4.39, 5.47, 0.25], [8.37, 8.75, 9.98], [8.39, 1.19, 5.85], [9.93, 5.93, 5.76], [8.37, 1.77, 3.02], [3.56, 11.2, 6.68], [1.96, 0.59, 2.37], [11.34, 9.4, 0.68], [10.36, 8.36, 4.69], [6.25, 7.92, 7.87], [0.76, 10.58, 5.13], [9.66, 2.35, 9.52], [6.46, 3.82, 4.01], [9.42, 7.33, 0.63], [0.32, 7.23, 2.64], [6.34, 8.13, 1.98], [6.26, 10.23, 11.21], [10.13, 10.56, 10.19], [1.54, 5.98, 9.73], [6.37, 0.67, 1.39], [2.99, 0.43, 9.02], [6.67, 10.62, 3.49], [11.26, 4.94, 7.7], [5.06, 1.54, 3.65], [2.77, 5.64, 3.37], [5.57, 2.1, 10.43], [3.88, 4.22, 5.27], [2.31, 5.5, 7.22], [0.34, 3.62, 10.24], [5.92, 3.38, 1.29], [6.81, 4.44, 9.72], [10.86, 0.79, 1.37], [11.14, 3.55, 1.28], [11.18, 1.31, 3.86], [1.95, 2.85, 8.14], [3.17, 2.78, 0.48], [4.67, 2.05, 7.43], [1.82, 9.53, 2.62], [4.53, 9.68, 9.25], [1.67, 7.56, 5.03], [8.65, 6.49, 3.11], [9.66, 8.72, 7.51], [6.1, 4.27, 7.12], [7.68, 8.63, 5.28], [9.05, 3.77, 6.82], [2.93, 8.4, 7.43], [10.19, 3.67, 3.94], [4.17, 3.99, 9.5], [6.06, 7.5, 10.58], [4.54, 10.09, 1.7]], "Ta": [[0.64, 11.08, 1.76], [3.09, 10.06, 8.12], [0.93, 9.19, 10.72], [4.58, 3.68, 11.43], [6.38, 9.08, 9.76], [0.48, 8.61, 3.73], [5.69, 4.77, 5.38], [0.57, 0.76, 5.49], [9.06, 1.95, 7.35], [2.54, 5.8, 5.2], [10.71, 4.15, 5.67], [1.2, 4.57, 8.61], [10.16, 3.45, 11.0], [9.19, 10.11, 8.56], [6.47, 2.09, 2.6], [2.91, 1.42, 7.39], [8.87, 7.13, 4.73], [10.15, 2.32, 2.42], [5.86, 3.16, 8.79], [9.56, 8.99, 11.6], [6.02, 7.95, 6.02], [6.42, 9.96, 1.78]]}}, "density": {"method": "The volume that VASP's r²SCAN+rVV10 gave after the learned potential's quench.", "known_error": "It was 4% from the measured density (root mean square) in 45 oxide glasses and dense films.", "g_per_cm3": 7.26}, "thermal_conductivity": {"method": "Calculated by the harmonic theory of Allen and Feldman, in r²SCAN+rVV10 without spin, by our plane-wave PAW DFT code. That relaxed the cell's atoms again at its volume, to 0.003 eV/Å, and found its force constants by perturbation theory, at 500 eV and Γ. They were interpolated to 4×4×4 wavevectors, with the long-ranged forces of the Born charges. A mode's diffusivity sums its couplings to the others by the heat flux, and we gave that sum's delta function a Gaussian's standard deviation of 0.9 meV, which is four spacings of the lower half of the modes. The modes have Bose–Einstein statistics, and the structure is frozen at every temperature. Anharmonicity, the long free paths of sound waves, any electrons' heat and a film's interfaces are left out.", "known_error": "It usually reads low, and it failed its check on films. For about 55 bulk oxide glasses at room temperature, it gave a median 0.8 of the measured value, and 0.65 to 1.1 for eight in ten. About a quarter of those were measured as diffusivities, which we multiplied by our own heat capacities. For 19 oxide and nitride films the median was 0.8 too, but that range was 0.5 to 1.6, and it predicted the changes between one laboratory's films no better than assuming none. In–Zn and In–Ga–Zn oxides read 0.45 to 0.75, and no oxide of Hf or Zr could be checked. Other temperatures are nearly unchecked, and the cold values can be much lower still, as Si₃N₄'s was at 100 K.", "at_300_k_w_per_m_k": 0.571, "along_x_y_and_z_at_300_k_w_per_m_k": [0.574, 0.562, 0.578], "by_temperature_w_per_m_k": {"100 K": 0.332, "150 K": 0.426, "200 K": 0.491, "250 K": 0.538, "300 K": 0.571, "400 K": 0.614, "500 K": 0.639, "600 K": 0.654}}, "dielectric_response": {"method": "Perturbation theory in r²SCAN+rVV10 by our DFT code, on a shifted 2×2×2 mesh, with the ions' part from the harmonic modes at Γ. One soft mode can dominate that part in a cell.", "known_error": "These weren't themselves checked against measurements. In 356 oxide cells both constants were a median 2% above those of a method in VASP, whose static constant erred by about 25% against measured oxides. That one was 1.6 to 1.8 times too high for five of nine films with much La or Zr, and only 0.4 to 0.6 of the four highest measured constants, those of Nb₂O₅, SrTa₂O₆, LaLuO₃ and a bismuth borate.", "electronic_dielectric_constant": 3.91, "static_dielectric_constant": 17.4, "mean_born_charges_e": {"Ba": 2.88, "O": -2.32, "Ta": 5.46}}, "run_times": ["r²SCAN+rVV10 relaxation, perturbation theory with a field and Allen–Feldman sums in our DFT code (103 atoms): 624 s on 16 vCPUs (AMD EPYC)."]}